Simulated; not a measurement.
{"formula": "CuIn2", "space_group": "C2/c", "property": "plasma frequency and Fermi velocity", "method": {"name": "r²SCAN", "program": "The DFT code and BoltzTraP2 26.3.1", "known_error": "In our tests on 28 metals, its plasma frequencies missed the measured ones by 13% in the median and were mostly too high, most of all in the magnets Fe and FeSn, at 1.7 and 2.6 times the measured."}, "notes": ["BoltzTraP2 interpolated the bands from 10134 irreducible k-points. The sums over the Fermi surface are at 300 K, without spin–orbit coupling. The plasma frequency is Drude's, unscreened. All electrons are taken to have one mean free path λ, which isn't calculated. Correlations that make electrons heavier are left out."], "structure": {"cell": {"a": 8.448, "b": 6.63, "c": 5.343, "beta": 128.41}, "sites": [["Cu", "4e", 0, 0.0001, 0.25], ["In", "8f", 0.1628, 0.3371, 0.1639]], "relaxed_in": "r²SCAN", "starting_structure": "a calculated one from the Alexandria database"}, "values": {"plasma_frequency_eV": 9.06, "rms_fermi_velocity_1e5_m_per_s": 13.4, "resistivity_times_mean_free_path_1e-16_ohm_m2": 8.4, "lowest_plasma_frequency_eV": 8.96, "highest_plasma_frequency_eV": 9.22, "resistivity_times_mean_free_path_along_best_axis_1e-16_ohm_m2": 7.98, "resistivity_times_mean_free_path_along_worst_axis_1e-16_ohm_m2": 8.63}, "ground_state": {"method": "r²SCAN", "program": "dft", "energy_above_hull_meV_per_atom": 56, "magnetic_order": "none"}, "notes_on_the_results": {"notes": ["The plasma frequency is 9.22 eV at 11° from c, 8.98 along b and 8.96 at 11° from the normal to the bc plane, with a root mean square of 9.06. On their own k-mesh, these sums have 0.34 states per eV and atom at the Fermi level.", "The resistivity times λ is 7.98 × 10⁻¹⁶ Ω m² at 10° from c and 8.63 across that direction, with a harmonic mean of 8.40.", "The remaining notes are on the crystal's structure and ground state.", "The crystal's structure is within 0.1 Å of space group I4/mcm.", "The crystal lies 56 meV per atom above another structure of this formula, one built by analogy with a form of AuIn₂, in space group Fm-3m."]}, "run_times": {"this_property": ["r²SCAN single point with band energies (6 atoms, 360 k-points, bands at 185 k-points): 35 s on 4 vCPUs (Intel Xeon).", "r²SCAN single point with band energies, 13 runs (6 atoms, 360 k-points): from 11 s (bands at 1,305 k-points) to 34 s (bands at 2,027 k-points) on 16 vCPUs, summing to 4.2 min.", "BoltzTraP2, band interpolation and Boltzmann transport, 3 runs (6 atoms, 5 bands): from 10 s (185 irreducible k-points) to 14 s (1,305 irreducible k-points) on 4 vCPUs (AMD EPYC), summing to 37 s.", "BoltzTraP2, band interpolation and Boltzmann transport, 2 runs (6 atoms, 5 bands): 35 s (3,614 irreducible k-points) and 4.8 min (10,134 irreducible k-points) on 32 vCPUs (AMD EPYC).", "Together these used 4.1 vCPU-hours."]}}